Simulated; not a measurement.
{"formula": "K3LuSi2O7", "space_group": "P6_3/mmc", "property": "elastic stiffness", "method": {"name": "r²SCAN, from the stresses under small strains with the atoms relaxed, at 0 K", "program": "dft", "known_error": "In our tests of r²SCAN on semiconductors and insulators without moments, the bulk modulus was typically 6% from the measured one (167 crystals), and the shear modulus 4%, mostly too high (57)."}, "notes": ["The remaining notes are on the crystal's structure and ground state.", "The gap in r²SCAN is typically 20 to 30% too narrow, by our tests."], "caution": "Some of these results are doubtful; see the notes after them.", "values": {"bulk_modulus_GPa": null, "shear_modulus_GPa": null, "young_modulus_GPa": null, "poisson_ratio": null, "elastically_stable": null, "elastic_constants_GPa": null, "density_g_per_cm3": 3.86}, "structure": {"cell": {"a": 5.723, "c": 13.979}, "sites": [["K", "2b", 0, 0, 0.25], ["K", "4f", "1/3", "2/3", 0.5892], ["Lu", "2a", 0, 0, 0], ["Si", "4f", "1/3", "2/3", 0.1318], ["O", "2c", "1/3", "2/3", 0.25], ["O", "12k", 0.1781, 0.3562, 0.0952]], "relaxed_in": "r²SCAN", "starting_structure": "a measured one from the Crystallography Open Database"}, "ground_state": {"method": "r²SCAN", "program": "dft", "energy_above_hull_meV_per_atom": 0, "magnetic_order": "none"}, "notes_on_the_results": {"notes": ["Two cells with opposite strains lie on average 0.09 meV per atom lower than they would if their stress were linear in the strain, so the stresses give no reliable elastic constants. That happens where the structure is a shallow saddle at 0 K, so that a small strain of either sign tips its atoms off their places.", "A linear fit to the stresses all the same gives, in GPa, C₁₁ = 173, C₁₂ = 46.0, C₁₃ = 53.8, C₃₃ = 217, C₄₄ = 45.2 (atoms relaxed under strains of about 1%, x along a and y in the plane of a and b). Hill's mean of those gives a bulk modulus of 96.0 GPa and a shear modulus of 56.9 GPa. These numbers may be far off, and don't count as results."]}, "run_times": {"this_property": ["r²SCAN relaxation in a fixed cell for the elastic constants, 5 runs (26 atoms, 75 k-points): from 9 s (5 steps) to 44 s (8 steps) on 16 vCPUs (AMD EPYC), summing to 1.9 min."]}}